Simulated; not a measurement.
{"formula": "Ba2CuO3", "space_group": "Immm", "property": "barrier to an ion's migration", "of": {"ion": "Ba", "charge": 2, "mechanism": "interstitial", "path": "the easiest"}, "method": {"name": "r²SCAN in a supercell, on paths from nudged elastic bands in the learned potential PET-OMat", "program": "The DFT code, with UPET 0.3.1 and ASE 3.30 for the paths", "known_error": "For insulators' own interstitials we have compared only four barriers with measurements, and plain r²SCAN was 0.2 to 0.4 eV too low for F in three fluorites, and 0.06 for Ag in AgBr; the highest of those barriers is about 1.0 eV; none of those tests was on a magnet."}, "notes": ["The barrier is the least energy, above the lowest form of one isolated interstitial, at which the hops that were found join into an endless path. The energy to make the interstitial, its binding to other defects, and zero-point motion are left out.", "The supercell has 96 atoms and repeats every 11.2 Å, with the crystal's lattice held. The interstitial is made by adding Ba²⁺, against a uniform background charge, so no polaron goes with it.", "Each energy has its own size correction, for the strain between the defect and its periodic copies, which the potential finds in a cell of 288 atoms.", "The limiting hop is that of DFT's path, and needn't be the one that sets the potential's own barrier.", "Fixed settings of the search for hops, unless a run says otherwise: BFGS relaxes the defect's forms to 0.015 eV/Å or for 150 steps, whichever comes first. A band starts with 5 to 9 images between its ends, and has springs of 1 eV/Å² and the improved tangent. FIRE moves it to 0.3 eV/Å or for 25 steps, and then, with its top image climbing and looser limits for the others, to 0.04 eV/Å or for 80 steps. A band that passes a resting place is split there. A top image that hasn't settled is then moved on its own, by BFGS. A hop is given up if its ends relax to other places, if over 0.12 eV/Å is left on its top image, or if an atom jumps over 2.2 Å between images. In a larger cell BFGS relaxes each form and saddle to 0.01 eV/Å or for 110 steps, with a saddle kept from moving along its band. Any band still running 120 minutes into the search is stopped, and so is any relaxation at 180 minutes.", "Fixed settings of DFT's correction of a hop: it takes up to 10 quasi-Newton steps, which start from the potential's force constants and move no atom over 0.2 Å. They end once the next is predicted to change the energy by under 0.02 eV, or 0.06 after the last that is allowed, and that change is added. A saddle whose first forces reach 0.15 eV/Å (rms) is also tested by a step off it, if any step is left.", "The remaining notes are on the crystal's structure and ground state.", "r²SCAN can choose the wrong magnetic order, or give one to a crystal that really has none."], "caution": "Some of these results are doubtful; see the notes after them.", "values": {"barrier_eV": 1.39, "path_crosses_the_crystal": "along a", "hops_calculated_in_DFT": [{"between": "form A and form A", "length_Å": 2.56, "direction": "along a", "saddle_above_the_lowest_form_eV": 1.36}, {"between": "form A and form A", "length_Å": 1.24, "direction": "along a", "saddle_above_the_lowest_form_eV": 1.39}], "neighbours_of_the_moving_ion": {"at_the_limiting_saddle": "2 Cu at 2.55 Å and 8 O at 2.77 to 2.91 Å", "nearest_other_atom_there": "Ba at 3.18 Å", "nearest_Cu_there_had_they_not_moved": "1.90 Å"}, "size_correction_in_the_barrier_eV": 0.14, "by_the_learned_potential_alone": {"barrier_eV": 1.56, "energies_along_the_limiting_hop_without_size_correction_eV": [0.91, 0.95, 1.02, 1.05, 1.02, 0.95, 0.91], "limiting_hop_bows_by_Å": 0.0}}, "structure": {"cell": {"a": 3.802, "b": 4.105, "c": 13.091}, "sites": [["Ba", "4i", 0, 0, 0.3544], ["Cu", "2a", 0, 0, 0], ["O", "2d", 0.5, 0, 0.5], ["O", "4i", 0, 0, 0.1469]], "relaxed_in": "r²SCAN", "starting_structure": "a calculated one from the Materials Project"}, "ground_state": {"method": "r²SCAN", "program": "dft", "energy_above_hull_meV_per_atom": 0, "magnetic_order": "antiferromagnetic"}, "notes_on_the_results": {"notes": ["The potential's own values, the hops' lengths and the size corrections come from structures that the learned potential PET-OMat relaxed and DFT didn't. The potential was trained on PBE, and has no notion of charge.", "As the potential relaxes it, without DFT, the interstitial can rest in several forms. The lowest turned up only along one of the paths, and is at (0.33, 0.50, 0.50), with 4 O at 2.39 to 2.47 Å and 2 Cu at 3.08 to 3.38 Å (1 atom of Cu has moved 2.9 Å). Form A, which is 0.97 eV higher, is at (0.16, 0.50, 0.50), with 4 O at 2.53 to 2.56 Å and 2 Cu at 2.58 to 2.73 Å (1 atom of Cu has moved 1.3 Å). Form B, which is 2.11 eV higher, is at (0.50, 0.00, 0.24), with 4 O at 2.41 to 2.50 Å and 4 Ba at 2.98 to 3.01 Å.", "The supercell's net moment is 0.0 μB with the interstitial at rest, and 0.0 at the saddle. Each was started from one pattern of spins, and other states of the spins or orbitals, which weren't searched, could shift the barrier.", "On the potential's interstitial and saddle, r²SCAN found forces of 0.29 eV/Å (rms). Relaxing them in r²SCAN moved atoms by up to 0.09 Å. That took 3 steps for the interstitial and 2 steps for the saddle.", "By the potential alone, on structures that it relaxed and with its size corrections, joining hops into one network in the ab plane takes 0.55 eV more than its own easiest path.", "No barrier is given for all three directions, since one candidate hop's saddle wasn't reached or wasn't sought, and the learned potential's rough energy halfway along it leaves open that this hop gives a lower path.", "To the potential this lattice is squeezed, with a mean pressure of 3.0 GPa, which can shift its own values. PET-OMat takes no spins as input, and learned mostly from parallel ones.", "In the supercell the potential has 1.60 eV for the saddle that limits its own easiest path, and on the same structures, with no atom moved, a second potential, MACE-MPA-0, has 1.66 eV.", "The search follows a limited number of forms and hops, and can miss a lower path. Of 19 candidate hops, 16 were followed to a saddle, and 5 of those proved to be several hops in a row.", "The remaining notes are on the crystal's structure and ground state.", "Without a U, the gap in r²SCAN of a compound with moments on an open d shell can be several times too narrow."]}, "run_times": {"this_property": ["The learned potential PET-OMat, relaxations and nudged elastic bands for an interstitial's hops (97 atoms, at least 16 paths, minima and saddles relaxed again with 289 atoms): 2.0 h on 16 vCPUs (AMD EPYC).", "The learned potential PET-OMat, finite-difference Hessian to precondition DFT's steps, 3 runs (97 atoms): 1.7 to 1.8 min each on 4 vCPUs (AMD EPYC), summing to 5.1 min.", "r²SCAN single point, 12 runs (97 atoms, 1 k-point, spin-polarised, charged cell): 33 to 80 s each on 16 vCPUs (AMD EPYC), summing to 11 min.", "Together these used 35 vCPU-hours."]}}